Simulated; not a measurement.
{"formula": "C14H20O2", "space_group": "P2_1/c", "property": "band gap", "method": {"name": "HSE06, without phonons or spin–orbit coupling, but for the values that name the coupling", "program": "dft", "known_error": ""}, "notes": ["HSE06's band edges were sought on its k-mesh, at points where the ground state's bands lie at or near their edges, and where its own levels pointed to a narrower gap. So a place that symmetry doesn't fix is usually taken from those bands, and is only rough.", "Coordinates of k are in the reciprocal axes of the conventional cell."], "caution": "The crystal's structure or ground state is in some doubt; see the notes after the results.", "structure": {"cell": {"a": 6.649, "b": 10.103, "c": 10.972, "beta": 121.41}, "sites": [["C", "4e", 0.0553, 0.2678, 0.2412], ["C", "4e", 0.0633, 0.6005, 0.6127], ["C", "4e", 0.1433, 0.7994, 0.232], ["C", "4e", 0.1572, 0.0516, 0.9624], ["C", "4e", 0.2191, 0.67, 0.1928], ["C", "4e", 0.2327, 0.5506, 0.5731], ["C", "4e", 0.3514, 0.6432, 0.871], ["H", "4e", -0.0096, 0.1976, 0.1533], ["H", "4e", 0.0735, 0.6286, 0.0937], ["H", "4e", 0.117, 0.1442, 0.7127], ["H", "4e", 0.2069, 0.2227, 0.3344], ["H", "4e", 0.2692, 0.5977, 0.2779], ["H", "4e", 0.2942, 0.0811, 0.9423], ["H", "4e", 0.3003, 0.551, 0.8998], ["H", "4e", 0.3691, 0.6854, 0.1799], ["H", "4e", 0.4015, 0.7141, 0.9574], ["H", "4e", 0.5037, 0.6242, 0.8612], ["O", "4e", 0.4331, 0.5955, 0.6278]], "relaxed_in": "r²SCAN+rVV10", "starting_structure": "a measured one from the Crystallography Open Database"}, "values": {"band_gap_eV": 2.97, "gap_type": "indirect", "valence_top_at": "near k = (0.46, 0, −0.64)", "conduction_bottom_at": "Γ", "least_direct_gap_eV": 3.06, "least_direct_gap_at": "near k = (0.46, 0, −0.64)", "band_gap_with_spin_orbit_eV": 2.97}, "ground_state": {"method": "r²SCAN+rVV10", "program": "dft", "energy_above_hull_meV_per_atom": 141, "band_gap_eV": 1.7, "magnetic_order": "none"}, "notes_on_the_results": {"notes": ["Spin–orbit coupling doesn't change the gap in r²SCAN on this structure, and so is taken not to change HSE06's.", "The remaining notes are on the crystal's structure and ground state.", "The crystal's relaxation moved far from the starting structure.", "Its volume ends 7% smaller and its cell's c ends 7% shorter than in the measured structure from which it began. The calculation leaves out thermal and zero-point expansion."]}, "run_times": {"this_property": ["HSE06 single point with band energies (72 atoms, 20 k-points, bands at 8 k-points): 35 s on 32 vCPUs (Intel Xeon).", "r²SCAN single point, 2 runs (72 atoms): 12 s (20 k-points) and 18 s (60 k-points) on 16 vCPUs (Intel Xeon).", "r²SCAN single point with band energies, 3 runs (72 atoms, 20 k-points): from 8 s (bands at 10 k-points) to 28 s (bands at 69 k-points) on 16 vCPUs (Intel Xeon), summing to 51 s.", "r²SCAN+SOC single point with band energies (72 atoms, 20 k-points, with a search for the band edges over many further k-points): 31 s on 16 vCPUs (Intel Xeon).", "Together these used 49 vCPU-minutes.", "Of these, the runs added for a study of the band edges with spin–orbit coupling (methods run: r²SCAN, r²SCAN+SOC) used 30 vCPU-minutes.", "A calculation may also rest on runs that weren't added for it."]}}